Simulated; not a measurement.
{"formula": "BiSc6Se3", "space_group": "P2_1/m", "property": "Bader charges", "method": {"name": "r²SCAN, with Bader's analysis of the density", "program": "our DFT code", "known_error": "In our tests on over 100 crystals, our DFT code's and VASP's mean charges of an element differed by 0.01 e in the median, and by about 0.3 e at most, in perchlorates, where our DFT code's match a calculation with all the electrons."}, "notes": ["Sites are numbered by element in the order of the structure's list, and are given only where an element's atoms differ by 0.05 e or more.", "A Bader charge is not an oxidation state: in a salt it's usually smaller, and in an alloy it also counts how the atoms share the space.", "Our own script averages the atoms' charges, and gives any maximum of the density on a bond between two like atoms of a non-metal or metalloid to those atoms.", "Electrons between the atoms, as in an electride, count as an atom's unless the density has a maximum there.", "The values leave out spin–orbit coupling."], "values": {"mean_charges_e": {"Bi": -2.04, "Sc": 1.22, "Se": -1.76}, "charges_of_unlike_sites_e": {"Sc1": 1.29, "Sc2": 1.32, "Sc3": 0.87, "Sc4": 1.2, "Sc5": 1.23, "Sc6": 1.41, "Se1": -1.76, "Se2": -1.64, "Se3": -1.88}, "mean_basin_volumes_Å3": {"Bi": 39.0, "Sc": 15.7, "Se": 31.3}}, "structure": {"cell": {"a": 11.317, "b": 3.875, "c": 11.498, "beta": 115.76}, "sites": [["Bi", "2e", 0.0794, 0.25, 0.2261], ["Sc", "2e", 0.1002, 0.25, 0.9656], ["Sc", "2e", 0.363, 0.25, 0.5107], ["Sc", "2e", 0.4467, 0.25, 0.0857], ["Sc", "2e", 0.7121, 0.25, 0.7466], ["Sc", "2e", 0.7916, 0.25, 0.2269], ["Sc", "2e", 0.9314, 0.25, 0.5833], ["Se", "2e", 0.1754, 0.25, 0.5965], ["Se", "2e", 0.4741, 0.25, 0.3377], ["Se", "2e", 0.7248, 0.25, 0.977]], "relaxed_in": "r²SCAN", "starting_structure": "a calculated one from the Alexandria database"}, "ground_state": {"method": "r²SCAN", "program": "our DFT code", "energy_above_hull_meV_per_atom": 100, "magnetic_order": "none"}, "run_times": {"this_property": ["Our DFT code, r²SCAN single point with Bader charges (20 atoms, 210 k-points): 34 s on 16 vCPUs (AMD EPYC)."]}}